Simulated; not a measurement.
{"formula": "LiFe2P3O10", "space_group": "P2_1/m", "property": "magnetic ordering temperature, exchange couplings and magnons", "method": {"name": "r²SCAN+U (U = 2.5 eV on Fe) fit to collinear orders' energies, with a classical Monte Carlo", "program": "The DFT code and UppASD 6.0.2", "known_error": "On oxides and fluorides with a U it was mostly too low, and came within a quarter of the measured ordering temperature for 7 of 9 in our first test but only 1 of 11 in a second, where it gave 0.1 to 2 times the measured one, and it was far too high for a ferromagnetic iodide."}, "notes": ["These values belong to the calculated collinear order, which may well not be the real one, and another order would have others.", "The couplings are from the energies of collinear orders, with the relaxed crystal held. 22 runs were made, in cells of up to 64 atoms. The k-meshes have 16 to 36 points.", "The model leaves out anisotropy, which can hold a collinear order against a small gain.", "The Curie–Weiss temperature is much rougher than an ordering temperature, and can have the wrong sign where couplings compete.", "A coupling's neighbours are the number of such pairs that an atom of its first site has, on average.", "With the same couplings, quantum spins S would have mean-field and Curie–Weiss temperatures (S + 1)/S times as large as these classical ones.", "With a U the couplings and magnons may still be too strong. Classical spins order too low, which can hide that in the temperature.", "The remaining notes are on the crystal's structure and ground state.", "In our tests on oxides, the gap in r²SCAN with a U missed measured ones by 0.5 eV on average, and was about as often too wide as too narrow.", "r²SCAN+U can choose the wrong magnetic order, or give one to a crystal that really has none."], "caution": "Some of these results are doubtful; see the notes after them.", "values": {"neel_temperature_K": null, "mean_field_temperature_K": null, "curie_weiss_temperature_K": -2.5, "model_keeps_the_order": false, "magnon_bandwidth_meV": null, "mean_spins_with_what_they_induce_μB": {"Fe": 4.0}, "chief_couplings": [{"pair": "Fe–Fe", "distance_Å": 3.16, "neighbours": 1, "spins": "opposed", "J_meV": 0.56}, {"pair": "Fe–Fe", "distance_Å": 3.31, "neighbours": 1, "spins": "parallel", "J_meV": 1.08}, {"pair": "Fe–Fe", "distance_Å": 4.6, "neighbours": 2, "spins": "parallel", "J_meV": 0.02}, {"pair": "Fe–Fe", "distance_Å": 5.01, "neighbours": 1, "spins": "parallel", "J_meV": 0.08}, {"pair": "Fe–Fe", "distance_Å": 5.3, "neighbours": 2, "spins": "opposed", "J_meV": 0.02}, {"pair": "Fe–Fe", "distance_Å": 5.43, "neighbours": 1, "spins": "opposed", "J_meV": -0.69}, {"pair": "Fe–Fe", "distance_Å": 5.58, "neighbours": 2, "spins": "opposed", "J_meV": -0.62}, {"pair": "Fe–Fe", "distance_Å": 6.5, "neighbours": 2, "spins": "opposed", "J_meV": -0.26}, {"pair": "Fe–Fe", "distance_Å": 7.37, "neighbours": 2, "spins": "opposed", "J_meV": 0.0}, {"pair": "Fe–Fe", "distance_Å": 7.45, "neighbours": 1, "spins": "parallel", "J_meV": -0.02}]}, "structure": {"cell": {"a": 4.596, "b": 8.591, "c": 9.061, "beta": 96.72}, "sites": [["Li", "2a", 0, 0, 0], ["Fe", "4f", 0.0438, 0.0661, 0.3324], ["P", "2e", 0.3323, 0.25, 0.824], ["P", "2e", 0.4627, 0.25, 0.1403], ["P", "2e", 0.6059, 0.25, 0.5345], ["O", "2e", 0.3056, 0.25, 0.4458], ["O", "2e", 0.5578, 0.25, 0.9726], ["O", "2e", 0.5619, 0.25, 0.7081], ["O", "2e", 0.7572, 0.25, 0.235], ["O", "4f", 0.1607, 0.1016, 0.8184], ["O", "4f", 0.2213, 0.6016, 0.4859], ["O", "4f", 0.2831, 0.103, 0.1534]], "relaxed_in": "r²SCAN+U (U = 2.5 eV on Fe)", "starting_structure": "a calculated one from the Materials Project"}, "ground_state": {"method": "r²SCAN+U", "program": "dft", "energy_above_hull_meV_per_atom": 0, "magnetic_order": "antiferromagnetic"}, "notes_on_the_results": {"notes": ["They are fitted to E = −Σ J e·e over pairs of unit vectors, so a positive J favours parallel spins. There are 12 couplings, out to 7.5 Å, which take in those of longer bonds. Of the couplings, 2 are too small to tell from none, and taken as none. The fit has no separate term for one bond within that reach, at 6.25 Å, so its coupling is either missing or taken in by others. The fit misses the energies by 0.00 meV per spin, where those energies span 2.6 meV per spin.", "All of one atom's couplings add up to: Fe +3.05 meV. In such a sum each counts as positive where it favours this order. In the model, parallel spins lie 1.9 meV per spin above this order, with the structure held.", "Cooled in UppASD, the model ends in another collinear order, 0.02 meV per spin below this order. That gain is 1.4% of the cooled state's energy. In that state the Fe–Fe pairs at 7.37 Å that are opposed in this order have a mean cosine of +1.00, and the Fe–Fe pairs at 7.45 Å that are parallel in this order have a mean cosine of −1.00.", "In a classical Monte Carlo (UppASD) the cooled state orders at 6.3 K, against 12 K in mean field. Since that state isn't the collinear order that was calculated, neither of its temperatures is given as a value. In one direction its order has next to no stiffness, since its layers or chains are hardly coupled or since couplings cancel, and a lone layer or chain of such spins never quite orders. So the Monte Carlo's figure is only an estimate: the temperature at which the order spreads across the finite sample that was simulated, or across one of its layers. Whether and where the real crystal orders would depend on its anisotropy and on quantum fluctuations, which are left out."]}, "run_times": {"this_property": ["r²SCAN+U single point, 22 runs (spin-polarised): from 17 s to 57 s (both of those: 64 atoms, 16 k-points) on 16 vCPUs, summing to 14 min.", "UppASD, classical Heisenberg Monte Carlo temperature scan with the model's ground state (4 spins and 30 couplings per cell, supercells of some thousands of spins): 58 s on 16 vCPUs (AMD EPYC).", "Together these used 3.9 vCPU-hours."]}}